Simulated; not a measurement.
{"film": "amorphous In–Ti oxide (In:Ti = 5:1)", "defect": "a proton", "series": "Protons in whole cells of amorphous oxides, from film to film", "method": "Plane-wave PAW DFT in our DFT code, at the one k-point (¼, ¼, ¼) and at the film's own fixed lattice. r²SCAN found the structures, with the middle of a smooth cutoff at 330 eV in the searches and then at 540 eV. HSE06, DD-PBE0 and HISS are single points at those structures, at 510 eV. DD-PBE0 has 1/ε∞ = 0.24 of exact exchange, by the film's calculated ε∞, and HISS is a double range-separated hybrid. An even number of electrons was relaxed without spin, and then tested for a lower magnetic state in r²SCAN, but in the hybrids' single points only where Ti has about a fifth or more of r²SCAN's highest filled level. \"HSE06, relaxed\" has each structure converged again in HSE06. The search alone was at the k-point (½, ½, ½). A site is named by the metals about its O in the perfect film. The proton was relaxed from three starts on every O, and from more on the lower ones, with no anneal of the film. The hydride was relaxed in holes throughout the cell, and again about the lowest. No search was made for single electrons on one or two Ti ions, which r²SCAN may not hold. A minimum or a hop wasn't kept if its atoms that move over 0.5 Å are 20 or more, and form a chain across the cell, and so join their own images. A glass can relax for good when it's disturbed. So at low or limiting minima the defect was undone and the film relaxed, and any gain of over 0.05 eV was added back there, and at each minimum that is nearer to that film than to the first. That test can miss a gain, so a low site may still owe some of its depth to one. It can also find a gain that a form hadn't taken, which puts that form too high. At −1, H was also searched throughout the cell as a hydroxyl beside two electrons that metals trap, mostly by drawing two metals together as the O between them made way, or by making room for a lone pair on any Sn, Sb or Ge. That search was at (¼, ¼, ¼), and passed over any form whose undoing left the glass itself lower. Each such form has its own correction for images. It had no hops, so how fast it arises is unknown. The table's energies are r²SCAN single points at 540 eV on the search's structures. An O's lowest minimum may also be one that the search for hops came upon, and the low sites were searched hardest. The cell's lowest were relaxed again at 540 eV. A formation energy has the Fermi level at the same method's conduction edge, with the atoms at rest, counts O from ½O₂ and H from ½H₂, and has Kumagai and Oba's correction for a charge's images, as the mean over the cell's converged structures at that charge. The level is the Fermi level at which the lowest forms that were found at the two charges tie, wherever they lie in the cell. It's counted from that edge, so one in the gap is negative. Lengths, charges and harmonic wavenumbers are r²SCAN's. A metal counts as bonded to O and to H within 2.65 and 2.45 Å for In and 2.55 and 2.3 Å for Ti. A bond to O is broken or made if it passes that by 0.15 Å on both sides.", "film's_making": "The film is modelled by 6 cubic and periodic cells of 155 atoms, with no surface and no hydrogen of their own. They're fully oxidised (In at +3, Ti at +4), so no cation dopes them, and they have no carriers. A learned potential cooled each from a melt, at 30 K/ps from 1,900 to 700 K, at no pressure. Its cations began mixed at random, and cells so small can't show whether they would separate. 1 more of this film's cells was dropped for beginning to crystallise. r²SCAN relaxed the cells to zero pressure, though a cube keeps a shear stress, mostly of 1 to 2 GPa, and aged them: it put a vacancy (neutral, and +2) or a proton at each O, or a hydride beside each metal atom, relaxed, undid that and relaxed again, and kept forms that were over 0.04 eV lower with no O–O or metal–metal bond. A wider search can still find lower ones. A sputtered or ALD film isn't made so, and its structure may differ.", "known_errors": "The following tests are of the same methods in amorphous In–Ga–Zn oxides, and not in this film. In six cells of different compositions, r²SCAN's search for the proton went on with more starts at every O and about 70% more hops, which lowered the lowest site in one, by 0.06 eV. An anneal by a learned potential, of 32 ps at up to 900 K, then led to a deeper site in two, by 0.12 and 0.18 eV (9 and 15% of the long-range barrier), or in all six, by up to 0.5, if changes that span the cell count. None of those cells was of lowered density. Some of a site's depth in a hybrid may be a gain of the film's that r²SCAN lacks. The remaining tests were of defects at single sites in such films. Forms in five compositions were relaxed again in cells eight times as large, in r²SCAN at the lower cutoff and with no new search. Some bare vacancies then gave their electrons to the band, and fell by 0.4 to 1.5 eV (30% of r²SCAN's gap or more), so the small cell can hold forms that a film wouldn't. They were all three neutral ones whose filled level lay within 0.3 eV of the conduction edge, three of 13 from there to 0.7, and seven of nine at +1 within 0.6, but none of 13 deeper forms. With electrons kept at the defect, 39 levels moved by 0.05 eV (root mean square; 4% of that gap), and 81 formation energies by 0.06, but 20 others, in which more than five atoms move over 0.5 Å, by 0.18 (15%). At the same structures, 16 r²SCAN levels differed in VASP by 0.04 eV, and 40 formation energies by 0.07 (root mean squares; 3 and 5% of the gap). From each method's conduction edge, 29 levels lay on average 0.57 eV higher in r²SCAN than in the RPA with G₀W₀'s edge, and 0.40 higher in HSE06 (19 and 14% of G₀W₀'s gap). DD-PBE0's and HISS's differed from the RPA's by 2 and 5% of it (root mean squares), though their gaps are 17% wider. Those tests were made before the hydroxyl was searched at −1. With about twice the starts its energy stayed within 0.05 eV at 17 of 24 sites, fell at six, by up to 0.3 eV (about 25% of r²SCAN's gap), and rose at one, by 0.4. A site then also starts from the whole cell's other minima, which lowered about one in eight, by a median of 0.3 eV and up to 1.2. Others may be missed by as much. In cells eight times as large, 20 forms with two electrons trapped beside one H were relaxed again too. Five of the nine whose filled level lay over r²SCAN's conduction edge or within 0.3 eV of it gave them to the band, but none of 11 deeper ones. With their electrons kept, their levels moved by 0.05 eV (root mean square; 3% of r²SCAN's gap). With the hydroxyl, 13 r²SCAN levels differed in VASP by 0.02 eV (2% of the gap), and 11 lay on average 0.57 eV over the RPA's, HSE06's 0.36 over, DD-PBE0's 0.04 under and HISS's 0.06 over (19, 12, 1 and 2% of G₀W₀'s gap). The correction for images puts its whole charge at the H, which by a model of two point charges lowers its level by about 0.02 eV.", "lab_check": "Nothing that this method gives for defects in this film has been checked against measurements. Against six measured amorphous oxides with Sn or Mg, HSE06's gaps were on average 31% too narrow, and HISS's and DD-PBE0's 12 and 15% off (root mean squares). What follows is of the same method in oxides of In, Ga and Zn alone. We found no measured thermodynamic level or formation energy of this defect in an amorphous film, so those and their trends with composition are unchecked. r²SCAN and HSE06 make H a shallow donor in crystalline ZnO, In₂O₃ and β-Ga₂O₃, as H or muonium is observed to be, while DD-PBE0 and HISS put its (+1/−1) level 0.3 eV under β-Ga₂O₃'s conduction edge. In dense amorphous InGaZnO₄ each method makes the lowest H⁺ stabler than the lowest H⁻ up to the conduction edge, in all eight cells, and in HSE06 no neutral atom was stable at any of 58 sites, as measured carriers and muons imply. A hydroxyl beside two trapped electrons, which was searched after that check, is stabler than the cell's lowest H⁺ at the edge in one of them in DD-PBE0 and HISS, and in none in r²SCAN or HSE06. With no bar set, H⁻'s filled level there (at the 50 or so sites where it stood out from the valence band) was on average 27% shallower in HSE06 than a measured state that grows with H but may be OH's, and 3 to 6% deeper in HISS and DD-PBE0. Five of hydrogen's harmonic wavenumbers in crystalline ZnO and In₂O₃ were 5.3% from measured ones in r²SCAN (root mean square, with the stretches' anharmonicity taken out), which just misses our bar of 5%. HSE06's gap of amorphous InGaZnO₄ is 21% under measured ones, and DD-PBE0's and HISS's are 8 to 9% over.", "cell": {"name": "cell 6", "atoms": "In50 Ti10 O95", "side_Å": 12.68, "film's_density_g/cm³": 6.37, "defects_per_cm³": "5e+20"}, "table_in_r²SCAN": {"columns": "the O and its metals; and at its lowest minimum, H's distances to that O and to the next in Å, the furthest move of an atom of the film in Å, and the energy. Energies are in eV, over the table's lowest.", "rows": ["60 In4 0.998 1.77 0.7 0.68", "61 In2Ti 1.017 1.49 0.9 0.78", "62 In4 1.073 1.39 0.5 0.61", "63 In2Ti 0.996 1.75 0.2 1.09", "64 In3Ti 0.994 1.63 0.4 1.15", "65 In3 1.022 1.60 0.4 0.44", "66 In3Ti 0.996 1.66 0.8 0.88", "67 In3 0.995 1.65 0.4 0.00", "68 In4 0.992 1.71 1.1 0.56", "69 In4 1.007 1.65 0.4 1.44", "70 In3Ti 0.972 1.85 1.1 0.84", "71 In4 0.989 1.81 0.5 1.03", "72 In2Ti 1.022 1.55 1.0 0.86", "73 In3 1.100 1.33 0.9 0.31", "74 In4 0.980 1.83 0.3 1.61", "75 In4 1.013 1.61 0.8 1.05", "76 In2Ti 0.985 1.91 0.3 0.66", "77 In2Ti 0.973 1.89 0.4 1.24", "78 Ti3 0.985 1.91 0.5 0.70", "79 In4 0.977 1.82 0.5 0.56", "80 In4 0.998 1.70 0.5 1.31", "81 In2Ti 0.981 1.96 0.5 0.90", "82 In3 0.974 2.41 0.2 0.84", "83 In3Ti 1.013 1.54 0.5 1.29", "84 In3 0.988 1.93 0.4 0.97", "85 In2Ti 1.023 1.58 0.6 0.65", "86 In4 1.000 1.72 1.8 0.45", "87 In3 0.975 2.11 0.5 0.68", "88 In3 0.972 2.45 0.5 0.57", "89 In3 0.986 1.83 0.3 0.28", "90 In3Ti 1.013 1.63 0.5 1.11", "91 In2Ti 1.047 1.45 0.5 0.95", "92 In3Ti 1.014 1.57 0.6 1.24", "93 In3 1.006 1.59 0.4 1.02", "94 In2Ti2 0.971 2.11 2.5 0.56", "95 In4 1.025 1.50 0.8 0.22", "97 In2Ti 0.999 1.58 1.9 0.44", "98 In2Ti 0.984 1.90 0.2 0.93", "99 In4 0.983 1.84 0.5 1.16", "100 In2Ti2 1.003 1.53 0.4 1.06", "101 In3 0.996 1.62 0.3 0.62", "102 In3 0.980 1.91 0.9 0.37", "103 In2Ti 0.966 2.20 0.3 1.10", "104 In3 1.005 1.72 0.3 0.57", "105 In2Ti 0.971 2.06 0.5 0.57", "106 In3 1.023 1.58 1.7 0.70", "107 In4 1.025 1.49 0.8 1.30", "108 In4 1.000 1.66 0.7 0.48", "109 In2Ti 0.971 2.23 1.1 1.35", "110 In3 1.014 1.65 0.3 0.45", "111 In4 0.975 2.22 0.6 0.76", "112 In3Ti 1.016 1.56 0.7 1.34", "113 InTi 0.984 1.72 0.5 0.31", "114 In3 0.984 1.97 0.7 0.45", "115 In4 0.985 2.09 0.4 1.61", "116 In3Ti 0.985 1.93 0.5 0.69", "117 In3Ti 0.991 1.80 0.5 1.24", "118 In4 1.006 1.72 0.9 1.20", "119 In4 1.019 1.61 1.7 0.71", "120 In4 1.019 1.52 1.5 0.85", "121 In2Ti 0.983 1.97 0.4 1.47", "122 In4 1.037 1.46 0.7 1.01", "123 In2Ti 0.976 1.94 0.3 1.11", "124 In4 0.996 1.86 0.3 1.42", "125 In4 0.981 1.88 0.6 1.55", "126 In3Ti 0.982 1.82 0.5 0.60", "127 In4 0.971 1.94 0.5 1.06", "128 In3Ti 0.979 1.77 0.7 1.51", "129 In2Ti 0.989 1.88 0.5 0.77", "130 In4 0.994 1.66 0.9 1.10", "131 In3 0.977 2.15 1.1 0.72", "132 In3Ti 0.981 2.06 0.9 0.62", "133 In4 0.970 2.33 1.8 0.60", "134 In4 0.996 1.74 0.4 1.40", "135 In2Ti 0.987 1.71 0.5 0.80", "136 In3Ti 1.034 1.51 1.8 0.63", "137 In3Ti 0.998 1.74 0.8 1.32", "138 Ti2 0.987 1.74 1.5 0.63", "139 In2Ti 1.003 1.64 2.6 0.68", "140 In3Ti 0.983 1.74 0.5 1.17", "141 In2Ti 0.987 1.85 1.7 0.61", "142 In2Ti 0.999 1.73 0.4 0.51", "143 In2Ti 0.968 2.30 0.4 0.95", "145 In4 0.997 1.64 0.4 1.12", "146 In3 1.007 1.51 0.4 0.88", "147 In3Ti 0.978 2.34 1.0 0.82", "148 In4 0.981 1.94 0.5 0.96", "149 In4 0.977 2.22 0.5 0.96", "150 In3Ti 0.984 1.84 0.5 1.02", "151 In4 0.981 1.93 0.5 0.99", "152 In4 0.998 1.59 1.8 0.41", "153 In4 1.028 1.56 0.5 1.41", "154 In2Ti 0.986 1.68 1.6 0.10"], "mean_eV": 0.87, "standard_deviation_eV": 0.36, "mean_by_metals_eV": {"In3": "0.58 at 17 sites", "In2Ti": "0.84 at 22 sites", "In4": "0.99 at 32 sites", "In3Ti": "1.03 at 17 sites"}}, "O_on_which_no_minimum_was_kept": {"Ti2": 1, "In2Ti": 1}, "cell's_gap_eV": {"r²SCAN": 1.66, "HSE06": 2.58, "DD-PBE0": 3.19, "HISS": 3.45, "HSE06, relaxed": 2.62}, "lowest_at_charge_+1": [{"site": "O 67 (In3)", "its_metals_in_the_perfect_film_(and_how_many_O_each_has)": "In at 2.04 Å (5 O), In at 2.04 Å (6 O), In at 2.13 Å (6 O)", "hydrogen_is": "a hydroxyl", "hydrogen": [{"nearest_O_Å": 0.996, "next_O_Å": 1.63, "between_those_O_Å": 2.61, "nearest_O's_metals": "In at 2.13 Å (5 O), In at 2.19 Å (6 O), In at 2.25 Å (6 O)", "Bader_charge_e": 0.64}], "H's_wavenumbers_cm⁻¹": [3086, 1114, 931], "film's_change": {"furthest_move": "In by 0.23 Å"}, "atoms_within_3.5_Å_xyz": "H 0.00 0.00 0.00; O -0.97 0.13 0.16; O 1.53 0.01 -0.56; O 0.43 2.54 -0.10; In -1.97 -1.25 -1.12; O 0.56 0.53 2.54; In -1.47 1.94 -1.07; Ti 2.08 1.67 0.02; O -0.11 -1.95 -1.94; In -1.59 1.00 2.07; O -0.82 0.80 -2.67; O 1.37 -2.13 1.46; Ti 0.28 -1.26 2.67; Ti 2.08 -1.21 -1.84; O -1.51 -1.28 2.45", "formation_energy_eV": {"r²SCAN": -1.31, "HSE06": -1.21, "DD-PBE0": -0.92, "HISS": -0.93, "HSE06, relaxed": -1.17}}, {"site": "O 67 (In3)", "its_metals_in_the_perfect_film_(and_how_many_O_each_has)": "In at 2.04 Å (5 O), In at 2.04 Å (6 O), In at 2.13 Å (6 O)", "hydrogen_is": "a hydroxyl", "hydrogen": [{"nearest_O_Å": 0.995, "next_O_Å": 1.65, "between_those_O_Å": 2.62, "nearest_O's_metals": "In at 2.14 Å (5 O), In at 2.19 Å (6 O), In at 2.25 Å (6 O)", "Bader_charge_e": 0.64}], "H's_wavenumbers_cm⁻¹": [3114, 1103, 925], "film's_change": {"furthest_move": "In by 0.44 Å", "bonds_made": "1 In–O"}, "atoms_within_3.5_Å_xyz": "H 0.00 0.00 0.00; O -0.97 0.13 0.16; O 1.54 0.03 -0.57; In -1.96 -1.23 -1.15; O 0.44 2.55 -0.09; O 0.58 0.54 2.50; In -1.44 1.95 -1.08; Ti 2.10 1.68 0.02; O -0.08 -1.94 -1.93; In -1.57 1.01 2.07; O -0.79 0.80 -2.68; O 1.39 -2.12 1.45; Ti 0.30 -1.24 2.65; Ti 2.09 -1.21 -1.84; O -1.50 -1.26 2.45", "formation_energy_eV": {"r²SCAN": -1.3, "HSE06": -1.14, "DD-PBE0": -0.86, "HISS": -0.78, "HSE06, relaxed": -1.08}}, {"site": "O 154 (In2Ti)", "its_metals_in_the_perfect_film_(and_how_many_O_each_has)": "Ti at 1.84 Å (4 O), In at 2.15 Å (5 O), In at 2.17 Å (6 O)", "hydrogen_is": "a hydroxyl", "hydrogen": [{"nearest_O_Å": 0.986, "next_O_Å": 1.68, "between_those_O_Å": 2.64, "nearest_O's_metals": "In at 2.09 Å (5 O), In at 2.13 Å (6 O)", "Bader_charge_e": 0.62}], "H's_wavenumbers_cm⁻¹": [3263, 1137, 745], "film's_change": {"furthest_move": "Ti by 1.57 Å", "move_over_0.5_Å": "1 Ti and 2 O", "bonds_broken": "1 Ti–O", "bonds_made": "2 In–O and 2 Ti–O"}, "atoms_within_3.5_Å_xyz": "H 0.00 0.00 0.00; O 0.39 -0.27 0.86; O -1.05 0.34 -1.27; In -1.28 -0.82 1.99; Ti 0.34 0.80 -2.52; In 2.48 -0.62 1.15; O 0.89 2.23 -1.63; O 1.60 -0.53 -2.38; O -2.35 0.98 1.72; In -2.52 -1.22 -1.40; O 3.02 1.18 0.00; O -2.69 -1.80 0.77; In -1.59 2.61 -1.49; O 0.53 -3.40 -0.41", "formation_energy_eV": {"r²SCAN": -1.21, "HSE06": -0.94, "DD-PBE0": -0.67, "HISS": -0.55, "HSE06, relaxed": -0.89}}, {"site": "O 154 (In2Ti)", "its_metals_in_the_perfect_film_(and_how_many_O_each_has)": "Ti at 1.84 Å (4 O), In at 2.15 Å (5 O), In at 2.17 Å (6 O)", "hydrogen_is": "a hydroxyl", "hydrogen": [{"nearest_O_Å": 0.993, "next_O_Å": 1.6, "between_those_O_Å": 2.58, "nearest_O's_metals": "In at 2.09 Å (5 O), In at 2.13 Å (6 O)", "Bader_charge_e": 0.63}], "H's_wavenumbers_cm⁻¹": [3126, 1190, 798], "film's_change": {"furthest_move": "Ti by 1.55 Å", "move_over_0.5_Å": "1 Ti, 4 O and 2 In", "bonds_broken": "2 In–O and 1 Ti–O", "bonds_made": "4 In–O and 3 Ti–O"}, "atoms_within_3.5_Å_xyz": "H 0.00 0.00 0.00; O 0.38 -0.11 0.91; O -0.94 0.10 -1.29; In -1.32 -0.68 1.99; Ti 0.19 0.86 -2.49; In 2.46 -0.48 1.18; O 1.59 -0.39 -2.48; O 0.82 2.32 -1.67; O -2.39 1.11 1.70; In -2.60 -1.17 -1.40; O 2.97 1.34 0.03; O -2.77 -1.63 0.79; O 0.49 -3.28 -0.38", "formation_energy_eV": {"r²SCAN": -1.17, "HSE06": -0.88, "DD-PBE0": -0.6, "HISS": -0.46, "HSE06, relaxed": -0.83}}], "lowest_H⁻_at_charge_−1,_from_164_starts": [{"hydrogen_is": "H on metal", "hydrogen": [{"nearest_O_Å": 2.436, "its_metals": "In at 1.86 Å (5 O), In at 2.08 Å (5 O)", "Bader_charge_e": -0.48}], "H's_wavenumbers_cm⁻¹": [1478, 749, 668], "film's_change": {"furthest_move": "O by 1.04 Å", "move_over_0.5_Å": "3 O", "bonds_broken": "4 In–O", "bonds_made": "2 In–O and 1 Ti–O"}, "atoms_within_3.5_Å_xyz": "H 0.00 0.00 0.00; In -0.81 -1.08 -1.28; In 1.09 0.75 1.61; O -0.53 2.17 0.97; O 1.44 -1.85 -1.09; O -0.92 -2.45 0.33; O 2.15 1.60 -0.07; O 0.93 1.15 -2.37; In 2.48 -0.06 -1.41; O -2.82 -0.13 -0.56; O -0.65 0.10 2.84; In 0.49 2.75 -0.93; O 2.31 -0.97 1.60; In -2.55 1.80 0.15; In -1.44 -1.73 2.19; O -1.55 0.24 -2.78; In 1.39 -2.91 0.95", "formation_energy_eV": {"r²SCAN": 0.92, "HSE06": 0.77, "DD-PBE0": 0.49, "HISS": 0.33, "HSE06, relaxed": 0.75}}, {"hydrogen_is": "H on metal", "hydrogen": [{"nearest_O_Å": 2.328, "its_metals": "In at 1.88 Å (5 O), Ti at 1.91 Å (5 O)", "Bader_charge_e": -0.49}], "H's_wavenumbers_cm⁻¹": [1452, 1156, 667], "film's_change": {"furthest_move": "In by 0.61 Å", "move_over_0.5_Å": "1 In and 1 O", "bonds_broken": "1 In–O and 1 Ti–O", "bonds_made": "1 In–O"}, "atoms_within_3.5_Å_xyz": "H 0.00 0.00 0.00; In -0.46 -0.88 -1.59; Ti 1.69 0.89 0.03; O 0.64 1.71 1.45; Ti -1.22 1.36 1.50; O 1.73 -0.38 -1.59; O -0.89 -0.40 2.21; O -1.61 1.97 -0.17; O 2.45 -0.35 1.00; O -2.05 -1.94 -0.36; In 1.13 -1.17 2.42; O -0.93 0.85 -2.64; O 1.80 2.14 -1.56; O 0.52 -2.87 -1.61; O 0.53 -3.01 1.52", "formation_energy_eV": {"r²SCAN": 1.07, "HSE06": 0.96, "DD-PBE0": 0.67, "HISS": 0.63, "HSE06, relaxed": 0.95}}], "level_(+1/−1)_with_H⁻_alone_at_−1,_from_the_conduction_edge_eV": {"r²SCAN": 1.11, "HSE06": 0.99, "DD-PBE0": 0.71, "HISS": 0.63, "HSE06, relaxed": 0.96}, "methods_agree_on_its_sign": true, "lowest_hydroxyls_beside_two_trapped_electrons_at_charge_−1,_from_262_starts": [{"hydrogen_is": "a hydroxyl", "hydrogen": [{"nearest_O_Å": 0.987, "next_O_Å": 1.72, "between_those_O_Å": 2.7, "nearest_O's_metals": "In at 2.09 Å (6 O), In at 2.13 Å (5 O)", "Bader_charge_e": 0.62}], "trapped_electrons": {"of_the_highest_filled_level": "In with 4 O has 29% (and gains 0.78 e), In with 5 O has 12% (and gains 0.26 e)", "closest_of_those_metals": "In–In at 2.83 Å, against 3.38 in the perfect film"}, "H's_wavenumbers_cm⁻¹": [3234, 1123, 747], "film's_change": {"furthest_move": "In by 1.55 Å", "move_over_0.5_Å": "3 In, 4 O and 1 Ti", "bonds_broken": "8 In–O and 1 Ti–O", "bonds_made": "6 In–O"}, "atoms_within_3.5_Å_xyz": "H 0.00 0.00 0.00; O 0.23 0.54 0.79; O -0.34 -1.16 -1.23; In -0.52 -0.27 2.57; In 0.85 2.49 0.19; O -0.91 2.50 -1.18; In -2.15 -1.93 -0.46; O -1.78 -1.66 1.63; In 2.02 0.96 -1.89; In 1.44 -2.34 -1.18; O 1.03 -2.83 0.82; O 1.56 -0.66 2.82; In -1.04 -0.57 -3.18; O -2.02 1.32 2.46", "formation_energy_eV": {"r²SCAN": 0.05, "HSE06": -0.16, "DD-PBE0": -0.45, "HISS": -0.47, "HSE06, relaxed": -0.17}, "notes": ["The film doesn't go back once this form is undone, but in r²SCAN stays 0.20 eV over where it began, which could hide a gain of its own."]}, {"hydrogen_is": "a hydroxyl", "hydrogen": [{"nearest_O_Å": 0.999, "next_O_Å": 1.67, "between_those_O_Å": 2.61, "nearest_O's_metals": "Ti at 2.09 Å (5 O), In at 2.18 Å (4 O), In at 2.25 Å (7 O)", "Bader_charge_e": 0.64}], "trapped_electrons": {"of_the_highest_filled_level": "In with 4 O has 19% (and gains 0.57 e), In with 4 O has 16% (and gains 0.54 e)", "closest_of_those_metals": "In–In at 2.74 Å, against 3.67 in the perfect film"}, "H's_wavenumbers_cm⁻¹": [3043, 1039, 962], "film's_change": {"furthest_move": "O by 2.18 Å", "move_over_0.5_Å": "4 O and 2 In", "bonds_broken": "6 In–O and 1 Ti–O", "bonds_made": "3 In–O"}, "atoms_within_3.5_Å_xyz": "H 0.00 0.00 0.00; O 0.55 0.38 0.74; O -0.25 -0.55 -1.56; O -0.45 -1.86 1.39; In 2.53 -0.26 0.11; Ti 0.22 -0.53 2.59; Ti 0.46 0.74 -2.56; O -2.67 -0.49 -0.21; O 2.19 0.60 -1.81; In 1.00 2.43 1.55; O -1.18 2.53 1.42; In -2.74 1.49 0.44; O 2.20 -2.25 -0.71; In -2.26 -1.03 -2.14; In -2.37 -2.31 0.73; O 2.90 1.70 0.78", "formation_energy_eV": {"r²SCAN": 0.37, "HSE06": 0.1, "DD-PBE0": -0.18, "HISS": -0.2, "HSE06, relaxed": 0.08}, "notes": ["The film doesn't go back once this form is undone, but in r²SCAN stays 1.25 eV over where it began, which could hide a gain of its own."]}], "that_level_with_the_lower_of_H⁻_and_a_hydroxyl_beside_two_trapped_electrons_eV": {"r²SCAN": 0.68, "HSE06": 0.52, "DD-PBE0": 0.24, "HISS": 0.23, "HSE06, relaxed": 0.5}, "methods_agree_on_that_one's_sign": true, "notes": ["The defect was undone at 87 minima of charge +1, and the film gained under 0.05 eV at each."], "run_times": ["rough r²SCAN relaxations of a search, in our DFT code, 147 runs (155 to 156 atoms): 127 to 3,350 s each on 4 vCPUs (AMD EPYC, Intel Xeon).", "r²SCAN single points at the search's sites, with the search for lower states, in our DFT code, 4 runs (156 atoms): 116 to 134 s each on one H100.", "r²SCAN relaxation and single point, in our DFT code, 12 runs (155 to 156 atoms): 199 to 1,255 s each on 8 vCPUs (AMD EPYC, Intel Xeon).", "single points in HSE06, DD-PBE0, HISS, with the search for lower states, in our DFT code, 28 runs (155 to 156 atoms): 41 to 78 s each on one H100.", "HSE06 relaxation and single point, in our DFT code, 10 runs (155 to 156 atoms): 21 to 30 s each on one H100.", "single points in r²SCAN, HSE06, DD-PBE0, HISS, with the search for lower states, in our DFT code (155 atoms): 118 s on one H100.", "single points in HSE06, with the search for lower states, in our DFT code (155 atoms): 712 s on 32 vCPUs (AMD EPYC).", "the whole cell's rough r²SCAN force constants, by finite differences, in our DFT code, 23 runs (156 atoms): 108 to 157 s each on one H100.", "r²SCAN saddle search and single point, in our DFT code, 18 runs (156 atoms): 234 to 996 s each on 8 vCPUs (AMD EPYC, Intel Xeon).", "HSE06 saddle search and single point, in our DFT code, 18 runs (156 atoms): 29 to 71 s each on one H100.", "the molecule H₂ in each method, in our DFT code (2 atoms): 312 s on 8 vCPUs (Intel Xeon).", "r²SCAN force constants by finite differences, in our DFT code, 9 runs (156 atoms): 254 to 1,047 s each on 8 vCPUs (AMD EPYC, Intel Xeon)."]}